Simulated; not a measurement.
{"formula": "RbInTe2", "space_group": "I4/mcm", "property": "refractive index and optical absorption", "method": {"name": "r²SCAN+rVV10 by independent particles, moved to HSE06's gap, without excitons, local fields, phonons or spin–orbit coupling", "program": "dft", "known_error": "In our tests on 54 crystals with direct gaps over 1.2 eV, it missed the refractive index measured below the gap by 3% on average, while Abbe numbers were about a quarter too high, and absorption near the edge was often only half the measured."}, "notes": ["If p, d or f levels of Te form a band edge, spin–orbit coupling mixes them, which can brighten a weak or forbidden transition, though not one that parity forbids, and can shrink the spread between polarisations.", "The onsets share the error of HSE06's gap. In our tests on 150 semiconductors to which it gave 1 to 4 eV, HSE06 missed the measured gap by 0.3 eV on average, and was up to about 1 eV too narrow in ionic ones.", "Coordinates of k are in the reciprocal axes of the conventional cell.", "The remaining notes are on the crystal's structure and ground state.", "The gap in r²SCAN+rVV10 is typically 20 to 30% too narrow, by our tests.", "With spin–orbit coupling a gap in r²SCAN+rVV10 is usually too narrow, so it needn't be nearer the real one than the gap without."], "values": {"refractive_index_at_long_wavelengths": 2.56, "electronic_permittivity": 6.57, "refractive_index_at_589_nm": 2.86, "refractive_index_at_589_nm_by_polarisation": {"across c": 2.75, "along c": 3.09}, "birefringence_at_long_wavelengths": 0.271, "birefringence_at_589_nm": 0.344, "abbe_number": null, "onset_of_direct_absorption_at_1_per_μm_eV": 2.61, "onset_above_band_gap_eV": 0.77, "onset_of_direct_absorption_at_10_per_μm_eV": 2.88, "direct_absorption_at_589_nm_per_μm": 0, "efficiency_of_an_ideal_solar_cell_0.5_μm_thick_by_direct_absorption_percent": 7.1}, "structure": {"cell": {"a": 8.817, "c": 7.39}, "sites": [["Rb", "4a", 0, 0, 0.25], ["In", "4b", 0, 0.5, 0.25], ["Te", "8h", 0.1717, 0.6717, 0]], "relaxed_in": "r²SCAN+rVV10", "starting_structure": "a calculated one from the Materials Project"}, "ground_state": {"method": "r²SCAN+rVV10", "program": "dft", "energy_above_hull_meV_per_atom": 0, "magnetic_order": "none"}, "notes_on_the_results": {"notes": ["Every transition is moved up by 0.48 eV, which makes the least direct gap 2.17 eV, as in HSE06. The band gap in HSE06 is 1.84 eV, and without phonons nothing is absorbed between the two.", "The transition across r²SCAN+rVV10's least direct gap, at the zone-boundary point k = (1, 0, 0), is forbidden or nearly so: its Kane energy 2|p|²/m is under 0.01 eV. The first transition at that point whose mean Kane energy is 1 eV or more lies 1.03 eV higher.", "Direct absorption that is under 1 per μm, but can still matter in a thick piece, begins at the least direct gap of 2.17 eV.", "Some polarisation reaches 1 per μm at 2.59 eV, and at 2.73 eV all of them do, a spread of 0.13 eV. By axis, it is first reached at 2.59 eV across c and 2.73 eV along c.", "Up to 9 eV, the mean ε₂, smoothed, has peaks of 8.9 at 3.8 eV and 11 at 5.9 eV.", "The mean index rises by 0.3856 from 656 to 486 nm, for an Abbe number of 4.8, which doesn't count, since the crystal absorbs at or near those wavelengths.", "Sunlight (AM1.5G) offers 18.6 mA/cm² above the band gap of 1.84 eV, of which a film 500 nm thick on a mirror, with no reflection at its front, absorbs 5.1 by direct transitions. With only the radiative loss of a perfect absorber with that gap, a film's efficiency would be 7.1%. With so indirect a gap a real film also absorbs with a phonon's help, as silicon does, and could be far more efficient.", "Spin–orbit coupling, which is left out, narrows the band gap by 0.26 eV, but hardly changes the least direct one."]}, "run_times": {"this_property": ["HSE06 single point with band energies (8 atoms, 45 k-points, bands at 6 k-points): 19 s on 16 vCPUs (AMD EPYC).", "r²SCAN+rVV10 single point with independent-particle optics, 2 runs (8 atoms, 4×4×4 k-mesh): 14 s (1 k-point for the optics, 17 empty bands) and 88 s (50 empty bands) on 4 vCPUs (AMD EPYC).", "Together these used 12 vCPU-minutes."]}}